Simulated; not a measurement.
{"formula": "BaSiAs2", "space_group": "I-42d", "property": "electronic permittivity and Born charges", "method": {"name": "HSE06 perturbation theory, with the ions held, on the structure from r²SCAN+rVV10", "program": "dft", "known_error": "In our tests of HSE06 on 19 crystals without moments, the electronic permittivity was typically 2% from the measured one, and at worst 35% too low."}, "notes": ["The indices and the reflectance, at normal incidence, hold well below the gap and above the vibrations, and the polarisability is by Clausius and Mossotti's relation. A single permittivity is a mean over directions, and the single index and the reflectance follow from the mean electronic permittivity. The principal indices are listed lowest first, and the birefringence is their spread.", "Tensors have x along a and y in the plane of a and b, and a Born tensor is that of the atom at its site's listed position, with a row for each direction of the field.", "The structure's stability wasn't tested in HSE06."], "caution": "Some of these results are doubtful; see the notes after them.", "values": {"electronic_permittivity": 9.62, "refractive_index": 3.1, "principal_refractive_indices": [2.893, 3.199, 3.199], "birefringence": 0.306, "reflectance_below_the_gap": 0.262, "electronic_polarisability_Å3_per_formula_unit": 18.9, "electronic_permittivity_tensor": [[10.2, 0, 0], [0, 10.2, 0], [0, 0, 8.37]], "born_charges_e": [{"site": "Ba", "mean": 2.61, "tensor": [[2.76, -0.05, 0], [0.05, 2.76, 0], [0, 0, 2.31]]}, {"site": "Si", "mean": 2.31, "tensor": [[2.8, -0.93, 0], [0.93, 2.8, 0], [0, 0, 1.33]]}, {"site": "As", "mean": -2.46, "tensor": [[-2.84, 0, 0], [0, -2.71, -0.29], [0, -0.03, -1.82]]}]}, "structure": {"cell": {"a": 7.331, "c": 7.954}, "sites": [["Ba", "4a", 0, 0, 0], ["Si", "4b", 0, 0, 0.5], ["As", "8d", 0.3483, 0.25, 0.125]], "relaxed_in": "r²SCAN+rVV10", "starting_structure": "a calculated one from the Alexandria database"}, "ground_state": {"method": "r²SCAN+rVV10", "program": "dft", "energy_above_hull_meV_per_atom": 23, "magnetic_order": "none"}, "notes_on_the_results": {"notes": ["Those differ slightly, which adds to the error of any difference between the runs, and can by itself fail a check.", "The field's k-mesh was a little too coarse. So HSE06's response is corrected by two thirds of the change that r²SCAN shows from that mesh to a converged one, since HSE06's electronic permittivity changed by about that share in our tests. Uncorrected, the mean electronic permittivity is 9.30.", "Where the gap without exact exchange is narrow or closed, as it is here, HSE06's electronic permittivity can be far off.", "The remaining notes are on the crystal's structure and ground state.", "The crystal lies 23 meV per atom above another structure of this formula, one from Alexandria in space group C2/c.", "At its size, the gap in r²SCAN+rVV10 is typically 20 to 40% too narrow, by our tests, and can be under half the real one."]}, "run_times": {"this_property": ["HSE06 single point (8 atoms, 45 k-points): 22 s on 16 vCPUs (Intel Xeon).", "HSE06 DFPT permittivity and Born charges with their ground state (8 atoms, 45 k-points): 7.9 min on 32 vCPUs (Intel Xeon).", "r²SCAN DFPT permittivity and Born charges with their ground state (8 atoms, 45 k-points): 95 s on 4 vCPUs (Intel Xeon).", "r²SCAN DFPT permittivity and Born charges with their ground state (8 atoms, 192 k-points, further k-points of its own for the field's response): 82 s on 16 vCPUs (Intel Xeon).", "Together these used 4.8 vCPU-hours."]}}